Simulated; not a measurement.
{"formula": "Na2NiFeF7", "space_group": "Imma", "property": "electronic permittivity and Born charges", "method": {"name": "HSE06 perturbation theory, with the ions held, on the structure from r²SCAN+U (U = 2.4 eV on Ni and 2.5 eV on Fe), in its magnetic order", "program": "dft", "known_error": "In our tests of HSE06 on 15 magnetic insulators, beside four in which it gave no value or didn't finish, the electronic permittivity was typically 6% from the measured one, and no crystal's mean error was much over 10%, except in two compounds of Eu, whose values were 20 and 51% too high."}, "notes": ["The indices and the reflectance, at normal incidence, hold well below the gap and above the vibrations, and the polarisability is by Clausius and Mossotti's relation. A single permittivity is a mean over directions, and the single index and the reflectance follow from the mean electronic permittivity. The principal indices are listed lowest first, and the birefringence is their spread.", "Tensors have x along a and y in the plane of a and b, and a Born tensor is that of the atom at its site's listed position, with a row for each direction of the field. An element's sites are numbered in the structure's order.", "The structure's stability wasn't tested in HSE06.", "The remaining notes are on the crystal's structure and ground state.", "In our tests on five chlorides and bromides, the gap in r²SCAN with a U was up to 1.5 eV too narrow. We have tested no fluoride, whose gap may be several eV too narrow.", "r²SCAN+U can choose the wrong magnetic order, or give one to a crystal that really has none."], "structure": {"cell": {"a": 7.198, "b": 10.289, "c": 7.44}, "sites": [["Na", "4a", 0, 0, 0], ["Na", "4c", 0.25, 0.25, 0.25], ["Ni", "4d", 0.25, 0.25, 0.75], ["Fe", "4b", 0, 0, 0.5], ["F", "4e", 0, 0.25, 0.8537], ["F", "8h", 0, 0.0918, 0.2688], ["F", "16j", 0.1998, 0.1161, 0.5638]], "relaxed_in": "r²SCAN+U (U = 2.4 eV on Ni and 2.5 eV on Fe)", "starting_structure": "a calculated one from the Materials Project"}, "values": {"electronic_permittivity": 2.18, "refractive_index": 1.48, "principal_refractive_indices": [1.459, 1.482, 1.486], "birefringence": 0.028, "reflectance_below_the_gap": 0.037, "electronic_polarisability_Å3_per_formula_unit": 9.27, "electronic_permittivity_tensor": [[2.2, 0, 0], [0, 2.21, 0], [0, 0, 2.13]], "born_charges_e": [{"site": "Na1", "mean": 1.12, "tensor": [[1.2, 0, 0], [0, 0.99, -0.09], [0, 0, 1.17]]}, {"site": "Na2", "mean": 1.13, "tensor": [[1.07, 0, -0.12], [0, 1.21, 0], [-0.2, 0, 1.13]]}, {"site": "Ni", "mean": 2.14, "tensor": [[2.18, 0, 0.18], [0, 2.18, 0], [0.03, 0, 2.06]]}, {"site": "Fe", "mean": 3.28, "tensor": [[3.37, 0, 0], [0, 3.43, 0.05], [0, 0.22, 3.04]]}, {"site": "F1", "mean": -1.08, "tensor": [[-1.65, 0, 0], [0, -0.79, 0], [0, 0, -0.82]]}, {"site": "F2", "mean": -1.07, "tensor": [[-0.81, 0, 0], [0, -0.99, 0.27], [0, 0.29, -1.39]]}, {"site": "F3", "mean": -1.12, "tensor": [[-1.14, -0.43, -0.24], [-0.46, -1.26, -0.39], [-0.26, -0.41, -0.95]]}]}, "ground_state": {"method": "r²SCAN+U", "program": "dft", "energy_above_hull_meV_per_atom": 2, "magnetic_order": "ferrimagnetic"}, "run_times": {"this_property": ["HSE06 single point (22 atoms, 16 k-points, spin-polarised): 26 s on 16 vCPUs (Intel Xeon).", "HSE06 DFPT permittivity and Born charges with their ground state (22 atoms, 16 k-points, further k-points of its own for the field's response, spin-polarised): 4.3 min on 32 vCPUs (Intel Xeon).", "Together these used 2.4 vCPU-hours."]}}